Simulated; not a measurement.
{"formula": "HfSnBi", "space_group": "P4/nmm", "property": "relaxed structure and formation energy", "method": {"name": "r²SCAN+rVV10", "program": "dft"}, "notes": ["A learned potential took the relaxation's first steps, and DFT finished it. No distortion of lower symmetry was looked for, except any that an order of spins or orbitals brings, so the crystal may be unstable against one.", "The hull is built from a list of measured and predicted phases of these elements, in the same method. Most of those were relaxed by a learned potential and then loosely by DFT, which in a few left the potential's cell as it was.", "In our tests the cohesive energies of 22 transition metals missed by 0.4 eV per atom on average, and a compound carries its elements' errors in proportion.", "Without spin–orbit coupling, which lowers free atoms of Tl, Pb, Bi and Po, the cohesive energy is too high.", "The states at the Fermi level are averaged over about 0.1 eV.", "The formation energy is relative to hcp Hf, grey Sn and rhombohedral Bi.", "Our list of phases has no other structure of this formula, so none was compared."], "structure": {"origin_choice": 2, "cell": {"a": 4.069, "c": 8.824}, "sites": [["Hf", "2c", 0.25, 0.25, 0.2596], ["Sn", "2a", 0.75, 0.25, 0], ["Bi", "2c", 0.25, 0.25, 0.6188]], "relaxed_in": "r²SCAN+rVV10", "before_relaxation": {"source": "a calculated one from the Alexandria database", "space_group": "P4/nmm", "origin_choice": 2, "cell": {"a": 4.121, "c": 8.874}, "sites": [["Hf", "2c", 0.25, 0.25, 0.259], ["Sn", "2a", 0.75, 0.25, 0], ["Bi", "2c", 0.25, 0.25, 0.6193]]}}, "values": {"formation_energy_eV_per_atom": -0.272, "energy_above_hull_meV_per_atom": 24, "cohesive_energy_eV_per_atom": 4.5, "band_gap_eV": 0.0, "states_at_fermi_level_per_eV_per_atom": 0.42, "unenhanced_sommerfeld_coefficient_mJ_per_K2_per_mol_of_atoms": 0.98, "density_g_per_cm3": 11.51, "volume_Å3_per_atom": 24.35, "magnetic_order": "none", "formation_energy_with_spin_orbit_eV_per_atom": -0.274, "band_gap_with_spin_orbit_eV": 0.0, "states_at_fermi_level_with_spin_orbit_per_eV_per_atom": 0.31, "dimensions_of_bonding": 3, "is_polar": false, "nearest_neighbours_Å": {"Sn–Sn": 2.88, "Hf–Sn": 3.06, "Hf–Bi": 3.07}, "neighbours": {"Hf": "4 Sn at 3.06 Å and 5 Bi (4 at 3.07 and 1 at 3.17 Å)", "Sn": "4 Sn at 2.88 Å and 4 Hf at 3.06 Å", "Bi": "5 Hf (4 at 3.07 and 1 at 3.17 Å) and 4 Bi at 3.56 Å"}, "shortest_distances_of_other_pairs_Å": {"Sn–Bi": 3.93}, "lowest_mixture_of_other_formulas": [{"formula": "Hf5Sn4", "space_group": "P6_3/mcm", "share_of_atoms": 0.5, "formation_energy_eV_per_atom": -0.483, "structure_is_from": "the Materials Project"}, {"formula": "Bi", "share_of_atoms": 0.333}, {"formula": "HfSn2", "space_group": "P6_222", "share_of_atoms": 0.167, "formation_energy_eV_per_atom": -0.325, "structure_is_from": "the Materials Project"}], "energy_above_that_mixture_meV_per_atom": 24}, "notes_on_the_results": {"notes": ["The values with spin–orbit coupling rest on a further run, with no atom moved. All the others leave it out. The coupling's change in the states at the Fermi level is only rough, above all near a band's edge, since its tetrahedra aren't corrected for the bands' curvature.", "No lower state came from starting with parallel spins."], "on_the_method": {"known_error": "On compounds with a large volume per atom in our tests, it missed measured formation enthalpies by 0.06 eV per atom and volumes by 1.7% on average. Its competing phases and elements may have used any of our builds. Put on one zero, their energies agreed within 0.13 meV per atom in nine of ten, but about one magnetic run in fifty ended in another state."}}, "run_times": {"relaxation_and_ground_state": ["The learned potential PET-MAD, first guess at the structure, which DFT may not use (6 atoms): 13 s on 4 vCPUs (AMD EPYC).", "r²SCAN+rVV10 single point, 5 runs (6 atoms): from 10 s (64 k-points, spin-polarised) to 18 s (576 k-points) on 4 vCPUs (AMD EPYC), summing to 63 s.", "r²SCAN+rVV10 relaxation (6 atoms, 294 k-points, 5 steps): 18 s on 4 vCPUs (AMD EPYC).", "r²SCAN+rVV10 single point with band energies (6 atoms, 294 k-points, bands at 160 k-points): 8 s on 16 vCPUs (AMD EPYC).", "r²SCAN+rVV10 single point with density of states (6 atoms, 128 k-points, 1,024-point k-mesh for the density of states): 14 s on 4 vCPUs (AMD EPYC).", "r²SCAN+rVV10+SOC single point with density of states (6 atoms, 128 k-points, 1,024-point k-mesh for the density of states): 17 s on 16 vCPUs (AMD EPYC).", "Together these used 14 vCPU-minutes."]}}